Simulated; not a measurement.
{"formula": "C7H4AgNO2S2", "space_group": "P2_1/c", "property": "relaxed structure and formation energy", "method": {"name": "r²SCAN+rVV10", "program": "dft", "known_error": "On molecular and organic crystals with hydrogen in our tests, none with a Hubbard U, it put 14 formation energies 0.1 eV per atom below their measured enthalpies, and made volumes 5% too small, on average. Its competing phases and elements may have used any of our builds. Put on one zero, their energies agreed within 0.13 meV per atom in nine of ten, but about one magnetic run in fifty ended in another state."}, "notes": ["The hull is built from a list of measured and predicted phases of these elements, in the same method. Most of those were relaxed by a learned potential and then loosely by DFT, which in a few left the potential's cell as it was.", "In our tests the cohesive energies of 22 transition metals missed by 0.4 eV per atom on average, and a compound carries its elements' errors in proportion.", "The formation energy leaves out zero-point energy, which matters with so much hydrogen.", "An organic compound can lie far above the hull and still keep, since its bonds change only over high barriers.", "The groups are judged by their atoms' distances, and leave out bonds to metals.", "A label such as C1 counts that element's sites, in the structure's order.", "The formation energy is relative to fcc Ag, graphite, O₂ molecules, N₂ molecules, H₂ molecules and orthorhombic S₈.", "Our list of phases has no other structure of this formula, so none was compared.", "r²SCAN+rVV10 puts Cu's and Ag's filled d levels too high, so such a compound's gap is typically 0.6 to 1.1 eV too narrow, and can close."], "structure": {"cell": {"a": 12.676, "b": 7.908, "c": 8.137, "beta": 99.71}, "sites": [["Ag", "4e", 0.0384, 0.1496, 0.0891], ["C", "4e", 0.1575, 0.672, 0.7528], ["C", "4e", 0.2458, 0.7475, 0.8712], ["C", "4e", 0.2715, 0.5831, 0.3986], ["C", "4e", 0.3108, 0.6232, 0.9567], ["C", "4e", 0.3631, 0.5434, 0.512], ["C", "4e", 0.4026, 0.6597, 0.0679], ["C", "4e", 0.4279, 0.6699, 0.5949], ["O", "4e", 0.2078, 0.1589, 0.5137], ["O", "4e", 0.3333, 0.1717, 0.3152], ["N", "4e", 0.1603, 0.5052, 0.7443], ["H", "4e", 0.2227, 0.4847, 0.3311], ["H", "4e", 0.3836, 0.088, 0.0357], ["H", "4e", 0.4539, 0.5617, 0.1308], ["H", "4e", 0.5003, 0.6374, 0.6799], ["S", "4e", 0.0609, 0.7024, 0.1452], ["S", "4e", 0.2575, 0.0748, 0.3893]], "relaxed_in": "r²SCAN+rVV10", "before_relaxation": {"source": "a measured one from the Crystallography Open Database", "space_group": "P2_1/c", "cell": {"a": 12.872, "b": 8.061, "c": 8.306, "beta": 100.69}, "sites": [["Ag", "4e", 0.0386, 0.15, 0.0901], ["C", "4e", 0.1562, 0.6681, 0.7521], ["C", "4e", 0.2447, 0.7417, 0.8708], ["C", "4e", 0.2704, 0.5931, 0.3984], ["C", "4e", 0.3087, 0.6197, 0.9551], ["C", "4e", 0.3618, 0.5549, 0.5116], ["C", "4e", 0.4001, 0.6548, 0.0665], ["C", "4e", 0.4255, 0.6787, 0.5934], ["O", "4e", 0.2081, 0.1559, 0.5084], ["O", "4e", 0.3287, 0.1671, 0.3129], ["N", "4e", 0.1584, 0.5047, 0.7439], ["H", "4e", 0.2281, 0.5097, 0.3433], ["H", "4e", 0.3803, 0.0556, 0.0325], ["H", "4e", 0.4424, 0.571, 0.1208], ["H", "4e", 0.4862, 0.6498, 0.6675], ["S", "4e", 0.0617, 0.7072, 0.143], ["S", "4e", 0.2555, 0.0739, 0.3869]]}}, "values": {"formation_energy_eV_per_atom": -0.121, "energy_above_hull_meV_per_atom": 299, "cohesive_energy_eV_per_atom": 5.01, "band_gap_eV": 1.79, "gap_is_direct": false, "least_direct_gap_eV": 1.84, "density_g_per_cm3": 2.53, "volume_Å3_per_atom": 11.82, "magnetic_order": "none", "covalent_groups_of_non_metals_per_formula_unit": {"C7H4NO2S2": 1}, "dimensions_of_bonding": 2, "is_polar": false, "nearest_neighbours_Å": {"C–H": 1.08, "C–N": 1.32, "C–C": 1.38, "O–S": 1.44, "C–S": 1.7, "Ag–N": 2.2}, "neighbours": {"Ag": "1 N at 2.20 Å, 2 S at 2.40 and 2.71 Å, 1 O at 2.78 Å and 1 Ag at 2.86 Å [AgNS₂O, with angles of 83 to 162°]", "C1": "1 N at 1.32 Å, 1 C at 1.47 Å (N–C–C 114°) and 1 S at 1.70 Å", "C2": "3 C (2 at 1.39 and 1 at 1.47 Å)", "C3, C5, C6 and C7": "1 H at 1.08 Å and 2 C at 1.38 to 1.39 Å (C–C–C 117 to 121°)", "C4": "2 C at 1.38 and 1.39 Å (123° apart) and 1 S at 1.76 Å", "O1": "1 S at 1.44 Å and 1 Ag at 2.78 Å (S–O–Ag 148°)", "O2": "1 S at 1.44 Å", "N": "1 C at 1.32 Å, 1 S at 1.68 Å (C–N–S 111°) and 1 Ag at 2.20 Å", "H1, H2, H3 and H4": "1 C at 1.08 Å", "S1": "1 C at 1.70 Å and 2 Ag at 2.40 and 2.71 Å", "S2": "2 O at 1.44 Å (117° apart), 1 N at 1.68 Å and 1 C at 1.76 Å"}, "lowest_mixture_of_other_formulas": [{"formula": "(NH4)2SO4", "space_group": "Pna2_1", "share_of_atoms": 0.441, "formation_energy_eV_per_atom": -0.92, "structure_is_from": "the Materials Project"}, {"formula": "C", "share_of_atoms": 0.412}, {"formula": "AgS2", "space_group": "Pa-3", "share_of_atoms": 0.118, "formation_energy_eV_per_atom": -0.093, "structure_is_by_analogy": true}, {"formula": "Ag2S", "space_group": "P2_1/c", "share_of_atoms": 0.029, "formation_energy_eV_per_atom": -0.107, "structure_is_from": "the Materials Project"}], "energy_above_that_mixture_meV_per_atom": 299}, "measured": ["Measured at 294 K: a = 12.872 Å, b = 8.061 Å, c = 8.306 Å and β = 100.69° (Dennehy et al., Acta Crystallographica C, 2007; COD 2016149). The relaxed volume is 5.1% smaller. In the measured cell, the relaxed fractional coordinates put every atom but H within 0.10 Å of its measured place, and every H within 0.27 Å. A measured place of H is often rough, above all where it was found with X-rays, which hardly see H and put it too near the atom that it is bonded to."], "notes_on_the_results": {"notes": ["DFT reaches this structure both by itself and after a learned potential has taken the relaxation's first steps. No distortion of lower symmetry was looked for, except any that an order of spins or orbitals brings, so the crystal may be unstable against one.", "Its volume ends 5% smaller than in the measured structure from which it began. The calculation leaves out thermal and zero-point expansion.", "The strongest bonds, judged by their lengths, form layers, and the shortest contact between those is H–H at 2.21 Å. Between atoms other than H it is C–O at 3.24 Å.", "No moments survive from a start with parallel spins.", "The band gap is indirect, from a point near k = (0, 0.4, 0) to Γ. The least direct gap lies at Γ. Here k is in the reciprocal axes of the conventional cell."]}, "run_times": {"relaxation_and_ground_state": ["The learned potential PET-MAD, first guess at the structure, which DFT may not use (68 atoms): 43 s on 4 vCPUs (AMD EPYC).", "r²SCAN+rVV10 single point, 2 runs (68 atoms, 12 k-points, spin-polarised): 17 s each on 16 vCPUs (AMD EPYC).", "r²SCAN+rVV10 relaxation, 4 runs (68 atoms): from 21 s (12 k-points, 6 steps) to 42 s (12 k-points, 13 steps) on 16 vCPUs (AMD EPYC), summing to 1.9 min.", "r²SCAN+rVV10 single point with band energies, 3 runs (68 atoms, 12 k-points): from 12 s (bands at 8 k-points) to 30 s (bands at 59 k-points) on 16 vCPUs (AMD EPYC), summing to 60 s.", "Together these used 58 vCPU-minutes."]}}